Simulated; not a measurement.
{"formula": "LaAgAu4", "space_group": "F-43m", "property": "Mössbauer parameters", "of": {"nucleus": "197Au"}, "method": {"name": "r²SCAN", "program": "dft", "known_error": "Those of linear gold(I) were 11 to 38% too small, and those of square-planar gold(III) up to 1.9 mm/s off, most of all where the measured one is near zero."}, "notes": ["Spin–orbit coupling is left out, which can move the gradients at and beside Au. In our tests it moved some heavy elements' by next to nothing, and Bi's in Bi₂Se₃ by over half."], "values": {"sites": {"Au": {"isomer_shift_mm_per_s": null, "quadrupole_splitting_mm_per_s": -2.37, "Vzz_1e21_V_per_m2": -22.3, "asymmetry": 0, "Vzz_axis": "along ⟨111⟩"}}}, "structure": {"cell": {"a": 7.892}, "sites": [["La", "4a", 0, 0, 0], ["Ag", "4c", 0.25, 0.25, 0.25], ["Au", "16e", 0.6242, 0.6242, 0.6242]], "relaxed_in": "r²SCAN", "starting_structure": "a calculated one from the Alexandria database"}, "ground_state": {"method": "r²SCAN", "program": "dft", "energy_above_hull_meV_per_atom": 66, "magnetic_order": "none"}, "notes_on_the_results": {"notes": ["The parameters are for atoms at rest. Velocities are for the γ ray of 77.3 keV. The splitting has the sign of eQVzz, for the ground level's tabulated quadrupole moment Q of +547 mb (Stone, IAEA, INDC(NDS)-0833, 2021).", "At Au the isomer shift comes out as +2.10 mm/s.", "By Löwdin's projections in the DFT code, Au's d orbitals hold 9.67 electrons, and dxy + dx²−y² − (dxz + dyz)/2 − dz² is +0.02, with z along the axis of Vzz. These counts move charge from anions to cations, so they compare only between sites with like neighbours, and to about 0.03 electron. A positive imbalance makes Vzz more positive, but uneven p orbitals, which aren't counted, often outweigh it.", "The isomer shift is against a source in Pt, from the density at the nucleus by a straight line that is fitted to the measured shifts of 12 sites. It misses those by nearly a fifth of their range, so the shift isn't given as a value."]}, "run_times": {"this_property": ["r²SCAN single point with electric field gradients (6 atoms, 15×15×15 k-mesh): 53 s on 4 vCPUs (Intel Xeon).", "r²SCAN single point with electric field gradients on a coarser k-mesh as a check (6 atoms, 12×12×12 k-mesh): 47 s on 4 vCPUs (Intel Xeon).", "r²SCAN single point (6 atoms, 9×9×9 k-mesh): 14 s on 4 vCPUs (Intel Xeon).", "Together these used 7.6 vCPU-minutes."]}}